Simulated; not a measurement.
{"material": "Pnma Co₂Si(100) on P-3m1 SiTe₂(10-10)", "family": "joints between two conductors", "design": {"substrate": "SiTe2", "film": "Co2Si", "fit": 1}, "method": "One abrupt interface between two stoichiometric slabs in vacuum, at 0 K, with the film strained to the substrate. Indices are on the axes of each space group's standard setting. Each crystal was relaxed beforehand in r²SCAN+rVV10 in VASP. The learned potential PET-MAD ranked its faces and endings, and with D3 chose the arrangement, and but for magnetic metals and some other magnets set the film's thinning and inner displacements and each slab's far face, which DFT holds as they are. r²SCAN+rVV10 in our DFT code (PAW, 480 eV, dipole correction) relaxed up to 6 Å on each side of the interface, and the same atoms of each slab alone, for up to three pairs of endings. The values are those of the pair with the highest work of separation less the cost of its two cuts, which is the potential's less what the bare slabs gain in DFT.", "check_against_measurements": {"summary": "The works were compared with published values for 30 pairs. The 6 pairs of solid elements, whose values rest on estimated surface energies, were 0.27 J/m² off (root mean square), but the 24 of a metal on a carbide, nitride or boride, mostly measured as liquid drops and then raised by 28% (the median by which the solid metals' calculated surface energies exceed their liquids' measured surface tensions), were 1.3 J/m² too high on average, and their differences hardly beat predicting none (1.15 against 1.26 J/m²). The work functions of 41 faces, nearly all of elements, were 0.31 eV off, and 0.11 eV too low on average. Works between other compounds, and the distance, are unchecked. About a fifth of the library was added after this comparison: most of its magnets, ordered alloys and semimetals, every crystal of over 24 atoms, and those with Pr, Nd or a noble gas.", "properties": {"work of separation": {"bar": "missed, with an error in a change of 1.18 J/m², against a bar of 0.45 and 1.44 for predicting no change", "least_change_taken_as_resolved": "1.45 J/m²"}, "contact potential": {"bar": "missed, with an error in a change of 0.41 eV, against a bar of 0.30 and 0.82 for predicting no change", "least_change_taken_as_resolved": "0.45 eV"}}}, "warnings": ["Co₂Si is taken to have no magnetic order, and so has no spin here, whether or not r²SCAN would give it a moment.", "Nothing tests how far the two crystals would react in time, or whether this interface could be grown. Other faces, endings or oxygen contents can give very different values."], "substrate": {"formula": "SiTe2", "space_group": "P-3m1", "lattice_lengths_A": [3.786, 3.786, 6.783], "face": "(10-10)", "cells_in_the_ending": 1, "outer_planes_before_relaxing": "Te, Si at 1.1 Å, Te at 2.2 Å", "on_the_relaxed_bare_face": "each element's outermost atom lies at a depth of 0.0 Å for Te and 1.5 Å for Si", "bare_work_function_eV": 4.66}, "film": {"formula": "Co2Si", "space_group": "Pnma", "lattice_lengths_A": [4.798, 3.659, 6.982], "face": "(100)", "cells_in_the_ending": 1, "outer_planes_before_relaxing": "Co, Co at 0.4 Å, CoSi at 1.1 Å, CoSi at 1.7 Å", "on_the_relaxed_bare_face": "each element's outermost atom lies at a depth of 0.0 Å for Co and 0.7 Å for Si", "note": "The lattice lengths are the unstrained crystal's, and the bare levels the strained film's.", "bare_work_function_eV": 4.09}, "fit": "1 cell of Co₂Si(100) on 1 of SiTe₂(10-10), with [010] along [1-210], in 25.7 Å² and 42 atoms; the film is strained by +3.5% and −2.9% in the plane and +0.0% along its normal", "values": {"work_of_separation_J_per_m2": 2.95, "shortest_distance_across_A": 2.21, "contact_potential_eV": -0.57}, "standard_errors": {}, "definitions": {"work_of_separation_J_per_m2": "The energy to part the interface into two relaxed slabs, with the film still strained.", "shortest_distance_across_A": "The shortest distance between an atom of the substrate and one of the film.", "contact_potential_eV": "The film's work function less the substrate's, on the bare faces that join."}, "search": ["the learned potential PET-MAD, with D3's dispersion, relaxed 48 placings of 3 pairs of endings, and has a work of separation of 3.02 J/m² for this one", "SiTe₂ ends, before relaxing and in one cell of its face, in Te, Si at 1.1 Å, Te at 2.2 Å", "Co₂Si ends, before relaxing and in one cell of its face, in Co, Co at 0.4 Å, CoSi at 1.1 Å, CoSi at 1.7 Å"], "other_endings": ["in the same DFT with Co₂Si ending in Co, CoSi at 0.7 Å, CoSi at 1.3 Å, Co at 2.0 Å, which ranks 0.34 J/m² behind: contact potential −0.23 eV and work of separation 2.55 J/m², with a bare work function of 4.43 eV for Co₂Si and Co–Si nearest across (its joined cell's furthest atom, of Te, moved 0.71 Å)", "in the same DFT with Co₂Si ending in CoSi, CoSi at 0.7 Å, Co at 1.4 Å, Co at 1.8 Å, which ranks 0.77 J/m² behind: contact potential +0.15 eV and work of separation 2.19 J/m², with a bare work function of 4.81 eV for Co₂Si and Co–Si nearest across (its joined cell's furthest atom, of Te, moved 2.33 Å; less sure, for a rearranged joined cell and the start of a reaction or of mixing)"], "bonding": "shortest distance across 2.21 Å (Co–Si, the film's atom first); contacts within 1.17 times their covalent radii and 0.7 Å of both atoms' shortest: Co–Si 3.9 per nm² at 2.21 Å, Co–Te 23.4 per nm² at 2.45–2.98 Å, Si–Te 3.9 per nm² at 2.65 Å", "structure": {"cell_A": [[3.786, 0.0, 0.0], [0.0, 6.783, 0.0], [0.0, 0.0, 38.4]], "symbols": "Te Si Te Te Si Te Te Si Te Te Si Te Co Si Si Co Co Co Co Si Si Co Co Co Co Si Si Co Co Co Co Si Si Co Co Co Co Si Si Co Co Co", "substrate_atoms": 12, "positions_from_the_learned_potential_A": [[3.02, 1.32, 7.07], [1.13, 0.65, 8.6], [0.44, 5.19, 9.54], [1.76, 1.76, 10.8], [0.06, 6.73, 11.83], [1.89, 5.17, 12.91], [0.0, 1.61, 14.0], [1.94, 6.73, 14.92], [0.06, 5.42, 16.36], [1.96, 1.94, 17.71], [0.07, 0.37, 18.43], [1.96, 4.91, 19.33], [1.94, 0.55, 31.33], [1.94, 5.1, 31.17], [0.04, 1.7, 30.8], [0.04, 3.99, 30.54], [0.04, 6.28, 30.08], [1.94, 2.62, 29.83], [1.93, 4.92, 28.95], [1.94, 0.43, 29.02], [0.04, 3.78, 28.35], [0.04, 1.52, 28.39], [0.04, 5.97, 27.65], [1.93, 2.96, 27.36], [1.93, 0.61, 26.71], [1.94, 5.14, 26.54], [0.04, 1.74, 26.09], [0.04, 4.0, 25.96], [0.04, 6.38, 25.28], [1.94, 2.51, 24.98], [1.94, 4.88, 24.31], [1.94, 0.37, 24.13], [0.04, 3.75, 23.69], [0.04, 1.5, 23.52], [0.04, 5.93, 22.9], [1.93, 2.91, 22.59], [1.94, 0.58, 21.84], [1.93, 5.1, 21.97], [0.05, 1.64, 21.16], [0.04, 3.92, 21.32], [0.06, 6.22, 20.43], [1.94, 2.59, 20.21]], "relaxed_positions_A": [[3.02, 1.32, 7.07], [1.13, 0.65, 8.6], [0.44, 5.19, 9.54], [1.76, 1.76, 10.8], [0.06, 6.73, 11.83], [1.89, 5.17, 12.91], [0.0, 1.61, 14.0], [1.93, 6.74, 14.98], [0.05, 5.33, 16.37], [1.96, 1.87, 17.75], [0.07, 0.28, 18.41], [1.97, 4.89, 19.33], [1.95, 0.55, 31.37], [1.95, 5.11, 31.21], [0.05, 1.7, 30.84], [0.05, 3.99, 30.58], [0.05, 6.28, 30.12], [1.95, 2.62, 29.87], [1.94, 4.93, 28.98], [1.95, 0.44, 29.05], [0.05, 3.79, 28.39], [0.05, 1.52, 28.42], [0.05, 5.97, 27.69], [1.94, 2.96, 27.39], [1.94, 0.62, 26.75], [1.95, 5.14, 26.58], [0.05, 1.75, 26.12], [0.05, 4.01, 26.0], [0.05, 6.39, 25.3], [1.95, 2.5, 24.99], [1.94, 4.87, 24.34], [1.95, 0.36, 24.12], [0.05, 3.72, 23.74], [0.05, 1.49, 23.52], [0.05, 5.91, 22.92], [1.94, 2.88, 22.6], [1.95, 0.55, 21.84], [1.94, 5.08, 21.98], [0.06, 1.6, 21.12], [0.05, 3.88, 21.37], [0.07, 6.19, 20.44], [1.95, 2.62, 20.24]], "largest_force_eV_per_A": 0.019}, "notes_on_the_results": {"warnings": ["Co₂Si relaxed to a volume 6% under that of the measured structure from which it started."]}, "run_times": ["structure search with the learned potential PET-MAD and D3 (42 atoms): 203 s on 16 vCPUs (AMD EPYC).", "r²SCAN+rVV10 relaxation of a slab in our DFT code, 7 runs (12 to 42 atoms): 34 to 101 s each on 16 vCPUs (AMD EPYC, Intel Xeon).", "r²SCAN+rVV10 single point of a slab in our DFT code, 7 runs (12 to 42 atoms): 17 to 94 s each on 16 vCPUs (AMD EPYC)."]}